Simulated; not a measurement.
{"property": "binding energies and charge levels of a defect pair", "host": "zinc-blende ZnTe", "formula": "ZnTe", "space_group": "F-43m", "defect": "Cl on a site of Te next to a vacancy of Te", "symbol": "Cl_Te–v_Te", "method": "The defects' values and the gaps are calculated by DFT, and not measured. The main ones are the hybrid HSE06's, with r²SCAN's beside them where those were obtained. The program is the DFT code, a plane-wave PAW code, at 420 eV, with one mean-value k-point in each supercell. In every functional the cell is held at r²SCAN's lattice, and the host's sites and the distances between them are r²SCAN's. At each charge r²SCAN relaxed many starts in the small cell (sites, bonds made or broken, spins and random moves), and the best of those in the main cell. HSE06 then relaxed the best few at the charges that might be stable, with further starts where a carrier might settle on one atom. Charged cells have Kumagai and Oba's correction (Phys. Rev. B 89, 195205), by our own code, with the static permittivity. Band edges are the perfect crystal's in the same functional, a hybrid's from a coarse mesh plus r²SCAN's change to a fine one, and they aren't shifted to the measured gap. As a check of the size, r²SCAN's lowest structures were relaxed again in the large cell. There is no spin–orbit coupling, dispersion term or vibrational energy. Each run's spin is collinear and fixed. Open shells with no net spin were tried only on dangling bonds in a covalent crystal, or where some moments had turned over by themselves. Holes on separate anions were mostly tried only with parallel spins, so their net spin is undecided.", "known_error": "Against 60 measured levels of pairs, most of them in Si and none a deep one in an oxide, this method's HSE06 missed by 0.09 eV on average and by at most 0.42, so close levels or spins may be in the wrong order, and 14 of the 60 came out metastable or at or beyond a band's edge. Against 18 measured binding energies HSE06 missed by 0.21 eV on average and by at most 0.74, nearly always binding too strongly. Other functionals' values weren't checked against measurements. Levels in wide-gap oxides and nitrides are probably less sure, since they move with the share of exact exchange. The large cell moved about 95% of r²SCAN's levels and bindings by 0.09 eV or less, though it tends to move a layered host's further. Searching 61 defects again, with three times the random moves, found a lower state in HSE06 for 5 of them, by 0.2 to 0.5 eV, and at 7 of 183 stable charges.", "definitions": "The two parts are nearest neighbours of their kinds of site, and an interstitial lies beside its partner or on an atom beside it. A binding energy is the separate parts' energy less the pair's, so it's positive where they attract. At a fixed charge the parts share it in the cheapest way that their counted states allow, which may leave a hole (h⁺) or an electron (e⁻) to the crystal. At a given Fermi level each has its own stable charge, and electrons come and go at that level. A neutral defect is the lowest of its neutral state and its charged ones with their carriers given to the crystal, at the band's edge or self-trapped. Each charge has the lowest sites, shape and spin that were found for it, so a level may join states on unlike sites. Levels are thermodynamic. Stable charges, structures and unlabelled values are HSE06's. A level at or just beyond an edge is of a localised state, and may lie inside the real gap, above all where HSE06's is too narrow. Another functional's values are for the same charges, from its own valence band, and may lie outside its own gap. They're left out where no such state was obtained in it, or its lowest isn't counted. A state isn't counted if a carrier has over 30% of its weight spread on the far half of the atoms, so shallow, hydrogen-like levels are missing, and such a donor or acceptor shows as charged across the gap. Nor is one in which the host breaks down at an extreme charge, by joining its anions with more holes than the parts bring or by further atoms leaving their sites, though most that have a milder charge's shape do count, as do most pairs with v_O at +2. Such states weren't searched in full. A state's energy is its cell's less the perfect cell's, with its electrons exchanged at the valence band's top and no reservoir for its atoms. Its nearest atoms are in Å from its middle. An atom's moment is the spin in its share of the cell, which can be a neighbour's dangling bond's. A small v is a vacancy.", "notes_with_values_in_HSE06_unless_they_name_another_method": ["Some of these results are doubtful; see the notes after them."], "band_gap_eV": {"HSE06": 2.24, "r2SCAN": 1.79}, "binding_energies": {"at_fixed_charge": [{"reaction": "Cl_Te(+1) + v_Te(+2) → Cl_Te–v_Te(+3)", "binding_eV": {"HSE06": -0.52, "r2SCAN": -0.49, "r2SCAN_in_the_large_cell": -0.5}}, {"reaction": "Cl_Te(+1) + v_Te(0) → Cl_Te–v_Te(+1)", "binding_eV": {"HSE06": 0.47, "r2SCAN": 0.49, "r2SCAN_in_the_large_cell": 0.49}}, {"reaction": "Cl_Te(-1) + v_Te(0) → Cl_Te–v_Te(-1)", "binding_eV": {"HSE06": 1.27, "r2SCAN": 1.24, "r2SCAN_in_the_large_cell": 1.24}}], "by_fermi_level_in_HSE06": [{"fermi_level": "the valence band's top", "reaction": "Cl_Te(+1) + v_Te(+2) → Cl_Te–v_Te(+3)", "binding_eV": {"HSE06": -0.52}}, {"fermi_level": "mid-gap", "reaction": "Cl_Te(+1) + v_Te(0) → Cl_Te–v_Te(+1)", "binding_eV": {"HSE06": 0.47}}, {"fermi_level": "the conduction band's bottom", "reaction": "Cl_Te(-1) + v_Te(0) → Cl_Te–v_Te(-1)", "doubt": "Undecided, since in HSE06 it would move by -1.1 eV with the rearranged states that aren't counted.", "binding_eV": {"HSE06": 1.27}}], "between_neutral_defects_in_HSE06": {"binding_eV": {"HSE06": 1.04}, "with_their_carriers_in_the_crystal": ["Cl_Te(+1)"]}}, "stable_charges_in_HSE06": [3, 1, -1], "charge_transition_levels": [{"transition": "(+3/+1)", "above_valence_band_eV": {"HSE06": 0.57, "r2SCAN": 0.28, "r2SCAN_in_the_large_cell": 0.28}, "below_conduction_band_in_HSE06_eV": 1.66}, {"transition": "(+1/-1)", "above_valence_band_eV": {"HSE06": 1.4, "r2SCAN": 1.07, "r2SCAN_in_the_large_cell": 1.07}, "below_conduction_band_in_HSE06_eV": 0.84}], "levels_of_metastable_charges_between": [{"transition": "(+3/+2)", "above_valence_band_eV": {"HSE06": 1.06, "r2SCAN": 0.73}, "below_conduction_band_in_HSE06_eV": 1.18}, {"transition": "(+2/+1)", "above_valence_band_eV": {"HSE06": 0.09, "r2SCAN": -0.18}, "below_conduction_band_in_HSE06_eV": 2.15}, {"transition": "(+1/0)", "above_valence_band_eV": {"HSE06": 1.67, "r2SCAN": 1.38}, "below_conduction_band_in_HSE06_eV": 0.57}, {"transition": "(0/-1)", "above_valence_band_eV": {"HSE06": 1.13, "r2SCAN": 0.75}, "below_conduction_band_in_HSE06_eV": 1.11}], "parts_alone": {"Cl_Te": {"stable_charges_in_HSE06": [1, -1], "charge_transition_levels": [{"transition": "(+1/-1)", "above_valence_band_eV": {"HSE06": 1.8, "r2SCAN": 1.45, "r2SCAN_in_the_large_cell": 1.44}, "below_conduction_band_in_HSE06_eV": 0.44}], "levels_of_metastable_charges_between": [{"transition": "(0/-1)", "above_valence_band_eV": {"HSE06": 1.27, "r2SCAN": 0.93, "r2SCAN_in_the_large_cell": 0.92}, "below_conduction_band_in_HSE06_eV": 0.96}]}, "v_Te": {"stable_charges_in_HSE06": [2, 0], "charge_transition_levels": [{"transition": "(+2/0)", "above_valence_band_eV": {"HSE06": 1.07, "r2SCAN": 0.77, "r2SCAN_in_the_large_cell": 0.77}, "below_conduction_band_in_HSE06_eV": 1.17}], "levels_of_metastable_charges_between": [{"transition": "(+2/+1)", "above_valence_band_eV": {"HSE06": 1.56, "r2SCAN": 1.24, "r2SCAN_in_the_large_cell": 1.24}, "below_conduction_band_in_HSE06_eV": 0.67}, {"transition": "(+1/0)", "above_valence_band_eV": {"HSE06": 0.57, "r2SCAN": 0.29, "r2SCAN_in_the_large_cell": 0.29}, "below_conduction_band_in_HSE06_eV": 1.67}]}}, "states": [{"method": "HSE06", "charge": 3, "stable_for_fermi_levels_eV": [0.0, 0.57], "net_spin_μB": 0, "structure": "One Cl lies on a 4-fold site of Te, with 2 Zn at 2.30 to 2.61 Å. A 4-fold site of Te is empty, 4.40 Å from the Cl.", "energy_eV": {"HSE06": 12889.315}, "of_which_Kumagai_Oba_correction_eV": 0.577, "nearest_atoms": ["Cl -1.56 -0.12 -1.55", "Zn -0.45 -1.81 -0.45", "Zn -3.12 -1.51 -3.12", "Zn -3.31 1.85 0.24", "Zn 0.25 1.85 -3.32", "Zn -0.32 1.99 3.48", "Zn 3.48 1.99 -0.33", "Zn 3.46 -1.77 3.45"]}, {"method": "HSE06", "charge": 2, "stable_for_fermi_levels_eV": null, "net_spin_μB": 1, "structure": "One Zn lies between the sites, with 2 Te at 2.66 Å and 1 Zn at 2.95 Å. One Cl lies 0.33 Å from a 4-fold site of Te, with 3 Zn at 2.52 to 2.60 Å. A 4-fold site of Te is empty, 2.20 Å from the Zn and 4.59 Å from the Cl. A 4-fold site of Zn is empty, 1.40 Å from the Zn and 2.98 Å from the Cl. The two empty sites are 2.65 Å apart. Those two atoms are 4.35 Å apart. Its largest moments, in μB, are 0.39 on Zn and 0.17 on Zn.", "energy_eV": {"HSE06": 12890.371}, "of_which_Kumagai_Oba_correction_eV": 0.181}, {"method": "HSE06", "charge": 1, "stable_for_fermi_levels_eV": [0.57, 1.4], "net_spin_μB": 0, "structure": "One Zn lies between the sites, with 1 Zn at 2.48 Å and 2 Te at 2.82 Å. One Cl lies 0.35 Å from a 4-fold site of Te, with 3 Zn at 2.52 to 2.60 Å. A 4-fold site of Te is empty, 1.72 Å from the Zn and 4.61 Å from the Cl. A 4-fold site of Zn is empty, 1.46 Å from the Zn and 2.99 Å from the Cl. The two empty sites are 2.65 Å apart. Those two atoms are 4.29 Å apart.", "energy_eV": {"HSE06": 12890.459}, "of_which_Kumagai_Oba_correction_eV": -0.009, "nearest_atoms": ["Zn 0.82 -0.84 0.82", "Cl -1.94 0.93 -1.94", "Zn 2.57 -0.72 2.57", "Te -1.60 -2.21 1.28", "Te 1.28 -2.21 -1.60", "Zn -3.32 2.23 -0.28", "Zn -0.28 2.23 -3.32", "Zn -3.32 -0.78 -3.32", "Zn -0.50 2.50 3.16", "Zn 3.16 2.50 -0.50"], "next_state_found": {"method": "HSE06", "higher_by_eV": {"HSE06": 0.09}, "net_spin_μB": 0, "structure": "One Zn lies between the sites, with 1 Zn at 2.57 Å and 2 Te at 2.80 to 3.19 Å. One Cl lies 0.34 Å from a 4-fold site of Te, with 3 Zn at 2.52 to 2.59 Å. A 4-fold site of Te is empty, 1.48 Å from the Zn and 4.60 Å from the Cl. A 4-fold site of Zn is empty, 1.36 Å from the Zn and 2.99 Å from the Cl. The two empty sites are 2.65 Å apart. Those two atoms are 3.74 Å apart."}}, {"method": "HSE06", "charge": 0, "stable_for_fermi_levels_eV": null, "net_spin_μB": 1, "structure": "One Zn lies between the sites, with 3 Zn at 2.64 to 3.06 Å and 2 Te at 2.93 to 2.94 Å. One Cl lies 0.38 Å from a 4-fold site of Te, with 3 Zn at 2.53 to 2.56 Å. A 4-fold site of Te is empty, 1.37 Å from the Zn and 4.64 Å from the Cl. A 4-fold site of Zn is empty, 1.61 Å from the Zn and 3.03 Å from the Cl. The two empty sites are 2.65 Å apart. Those two atoms are 4.31 Å apart. Its largest moments, in μB, are 0.18 on Zn, 0.17 on Zn, 0.12 on Zn and 0.12 on Zn.", "energy_eV": {"HSE06": 12892.128}, "of_which_Kumagai_Oba_correction_eV": 0}, {"method": "HSE06", "charge": -1, "stable_for_fermi_levels_eV": [1.4, 2.24], "net_spin_μB": 0, "structure": "One Zn lies between the sites, with 1 Zn at 2.48 Å and 2 Te at 2.80 to 2.81 Å. One Zn lies between the sites, with 1 Zn at 2.44 Å and 2 Te at 2.83 to 2.85 Å. One Cl lies 0.38 Å from a 4-fold site of Te, with 3 Zn at 2.52 to 2.58 Å. A 4-fold site of Zn is empty, 1.21 Å from the Zn, 3.87 Å from the Zn and 5.29 Å from the Cl. A 4-fold site of Te is empty, 1.78 Å from the Zn, 1.75 Å from the Zn and 4.64 Å from the Cl. A 4-fold site of Zn is empty, 3.84 Å from the Zn, 1.57 Å from the Zn and 3.03 Å from the Cl.", "energy_eV": {"HSE06": 12893.258}, "of_which_Kumagai_Oba_correction_eV": 0.206, "nearest_atoms": ["Zn -1.49 -1.17 0.56", "Zn 1.66 -0.11 0.79", "Cl -0.20 2.79 -2.03", "Zn -1.47 0.59 2.31", "Te -0.08 -3.37 -1.59", "Zn 1.64 -1.83 2.52", "Te 2.96 2.40 1.20", "Te 2.96 -0.49 -1.69", "Zn 1.47 4.11 -3.36", "Te -2.98 -3.45 1.23", "Zn -1.57 4.13 -0.32", "Te -2.94 -0.45 -1.73", "Zn -1.57 1.05 -3.36", "Zn 4.58 -2.06 -0.31"]}], "search": {"charges_tried": [-3, -2, -1, 0, 1, 2, 3, 4, 5], "r2SCAN_relaxations_in_the_small_cell": 345, "r2SCAN_relaxations_in_the_main_cell": 53, "HSE06_relaxations": 17}, "host_crystal": {"lattice": "relaxed in r²SCAN", "primitive_cell_Å": ["3.0569 -3.0569 0.0000", "-3.0569 0.0000 -3.0569", "3.0569 3.0569 0.0000"], "atoms_Å": ["Zn 0.0000 0.0000 0.0000", "Te 1.5284 -1.5284 -1.5284"], "static_permittivity_in_r2SCAN_xx_yy_zz": [10.5, 10.5, 10.5], "supercells": {"small": {"atoms": 64, "nearest_image_Å": 12.2}, "main": {"atoms": 216, "nearest_image_Å": 18.3, "matrix": [[-3, -6, -3], [-3, 0, 3], [-3, 0, -3]], "k_point": [0.23, -0.23, -0.25]}, "large": {"atoms": 384, "nearest_image_Å": 24.5}}}, "notes_on_the_results": {"notes_with_values_in_HSE06_unless_they_name_another_method": ["Cl_Te–v_Te(+1) has more of the host's atoms off their sites than at +3, so its further carriers may be held by the rearranged host as much as by the defect.", "Cl_Te–v_Te(0) is metastable: in r²SCAN the same atoms are 0.27 eV lower as another defect, which isn't counted and wasn't itself searched. There: One Zn lies 0.45 Å from a 4-fold site of Te, with 2 Zn at 2.46 Å. One Cl lies 0.38 Å from a 4-fold site of Te, with 3 Zn at 2.50 to 2.58 Å. A 4-fold site of Zn is empty, 2.72 Å from the Zn and 3.03 Å from the Cl. Those two atoms are 4.85 Å apart. Its largest moments, in μB, are 0.24 on Zn, 0.20 on Zn and 0.20 on Zn.", "Cl_Te–v_Te(0) has more of the host's atoms off their sites than at +3, so its further carriers may be held by the rearranged host as much as by the defect.", "Cl_Te–v_Te(-1) has more of the host's atoms off their sites than at +3, so its further carriers may be held by the rearranged host as much as by the defect.", "Cl_Te(-1) has more of the host's atoms off their sites than at +1, so its further carriers may be held by the rearranged host as much as by the defect.", "In r²SCAN, at some Fermi levels, the atoms of v_Te are lower as another defect of charge -2, which isn't counted. There: One Zn lies 0.38 Å from a 4-fold site of Te, with 3 Zn at 2.34 to 2.59 Å. One Zn lies between the sites, with 2 Zn at 2.54 to 2.64 Å and 2 Te at 2.64 to 2.71 Å. A 4-fold site of Zn is empty, 2.92 Å from the Zn and 1.24 Å from the Zn. A 4-fold site of Zn is empty, 2.65 Å from the Zn and 4.14 Å from the Zn. The two empty sites are 4.32 Å apart. Those two atoms are 2.54 Å apart.", "v_Te(-2) has a state in which atoms of the host have left their sites to take the further electrons, which isn't counted. It would lie under the more positive charges for a Fermi level above 1.69 eV.", "v_Te(-1) has a state in which atoms of the host have left their sites to take the further electrons, which isn't counted. It would lie under the more positive charges for a Fermi level above 1.90 eV."]}, "run_times": ["search of many r²SCAN relaxations, four at a time, in the small cell, 14 runs (63 to 64 atoms): 878 to 3,631 s each on 16 vCPUs (AMD EPYC).", "r²SCAN relaxation, in the main cell, 55 runs: 6 to 38 s each on one H100.", "HSE06 band edges, in the primitive cell (2 atoms): 12 s on 32 vCPUs (AMD EPYC).", "r²SCAN band edges, in the primitive cell, 2 runs (2 atoms): 6 to 27 s each on 32 vCPUs (AMD EPYC).", "HSE06 relaxation, in the main cell, 18 runs: 19 to 89 s each on one H100.", "r²SCAN relaxation, in the large cell, 4 runs: 12 to 21 s each on one H100."]}